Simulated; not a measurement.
{"material": "amorphous Y₀.₉B₀.₁O₁.₂₉N₀.₁₄ on 4H-SiC", "family": "amorphous insulators on GaN and silicon carbide", "design": {"channel": "4H-SiC", "host": "Y", "guest": "B", "share": 0.1, "nitrogen": 0.1}, "what": "one periodic stack of amorphous Y₀.₉B₀.₁O₁.₂₉N₀.₁₄ and 4H-SiC(0001), with two interfaces", "formula": "Y35B4C120H24N7O60Si120", "method": "Quenched from the melt with the learned potential PET-MAD, and partly relaxed in r²SCAN with the channel's inner planes held. The barriers use this stack's line-up, HSE06 edges for the channel, and dielectric-dependent PBE0 edges for the vibrating glass. The channel is two mirrored halves, whose backs are capped with hydrogen and face each other across a gap.", "check_against_measurements": {"summary": "Barriers for holes were compared with 18 photoemission values from three groups, mostly of simple oxides on GaN. A change of insulator within one group's values was 0.63 eV off, against 1.03 eV for predicting no change, but among the metal oxides alone it was hardly better than predicting no change. Barriers for electrons failed the same check (1.6 eV off, no better than no change), and oxynitrides, the interface's own dipole and the other properties are unchecked.", "properties": {"barrier for holes": {"bar": "missed, with an error in a change of 0.63 eV, where 0.5 was allowed and predicting no change gives 1.03", "least_change_taken_as_resolved": "0.65 eV"}}, "failed": {"barrier for electrons": "an error in a change of 1.63 eV, against a bar of 0.50 and 1.60 for predicting no change"}}, "known_limit": "Against 12 measured cases on GaN and SiC, ten of this method's conduction edges were within about 0.8 eV, as often high as low. MgO's was about 3 eV too low, and that of an oxide of Al and Ti 1.5 eV too high. So a change in the barrier for electrons between insulators was no better than predicting none.", "caveats": ["By our own rule, a cell is partly crystallised if its cations' strongest Bragg peak is over half a perfect crystal's. Glassy ones have 0.15 to 0.4 of it, and some lie between.", "The hybrid's gaps of these glasses can miss those of real films by about 2 eV either way. Silica's is 9.9 eV against a measured 8.9 (Afanas'ev and Stesmans, 2000), and MgO's barriers on GaN are 2.3 eV for holes and 0.1 for electrons, against a measured 1.2 and 2.8 (Supardan and colleagues, 2019)."], "quench_ps": 13.8, "partly_crystallised": false, "strongest_bragg_peak_of_the_cations": 0.255, "barriers_ev": {"electrons": -0.314, "holes": 1.99}, "r2scan_gap_at_one_k_point_ev": 1.866, "largest_force_left_ev_angstrom": 0.163, "structure_from_learned_potential": {"lattice_angstrom": [[9.228, 5.328, 0.0], [-9.228, 5.328, 0.0], [0.0, 0.0, 45.339]], "sites_fractional": [["Si", 0.9967, 0.5022, 0.6043], ["Si", 0.1633, 0.83, 0.6053], ["Si", 0.006, 0.0032, 0.6052], ["Si", 0.1643, 0.3351, 0.6021], ["Si", 0.3268, 0.662, 0.6052], ["Si", 0.3341, 0.1641, 0.6031], ["Si", 0.4925, 0.4959, 0.6036], ["Si", 0.6727, 0.8343, 0.6055], ["Si", 0.5048, 0.0078, 0.6069], ["Si", 0.6661, 0.3398, 0.6042], ["Si", 0.8314, 0.6677, 0.605], ["Si", 0.8347, 0.1688, 0.6064], ["C", 0.1649, 0.6664, 0.5906], ["C", 0.3326, 0.9964, 0.591], ["C", 0.1684, 0.1684, 0.59], ["C", 0.3312, 0.5012, 0.5895], ["C", 0.5008, 0.8336, 0.5933], ["C", 0.4981, 0.333, 0.5899], ["C", 0.6637, 0.6646, 0.5912], ["C", 0.8366, 0.0029, 0.5919], ["C", 0.6701, 0.1717, 0.5915], ["C", 0.8326, 0.5036, 0.5902], ["C", 0.9992, 0.8337, 0.5912], ["C", 0.9965, 0.3342, 0.5906], ["Si", 0.1665, 0.6668, 0.549], ["Si", 0.3332, 0.9988, 0.5493], ["Si", 0.1668, 0.1665, 0.5486], ["Si", 0.3332, 0.5007, 0.5484], ["Si", 0.5, 0.8334, 0.5501], ["Si", 0.4997, 0.3332, 0.5486], ["Si", 0.6661, 0.6664, 0.5492], ["Si", 0.8338, 0.0007, 0.5495], ["Si", 0.6674, 0.1674, 0.5495], ["Si", 0.8333, 0.5007, 0.5488], ["Si", 0.9999, 0.8333, 0.5493], ["Si", 0.9985, 0.3332, 0.5489], ["C", 0.1667, 0.5, 0.5351], ["C", 0.3333, 0.8333, 0.5351], ["C", 0.1667, 1.0, 0.5351], ["C", 0.3333, 0.3333, 0.5351], ["C", 0.5, 0.6667, 0.5351], ["C", 0.5, 0.1667, 0.5351], ["C", 0.6667, 0.5, 0.5351], ["C", 0.8333, 0.8333, 0.5351], ["C", 0.6667, 1.0, 0.5351], ["C", 0.8333, 0.3333, 0.5351], ["C", 0.0, 0.6667, 0.5351], ["C", 0.0, 0.1667, 0.5351], ["Si", 0.1667, 0.5, 0.4934], ["Si", 0.3333, 0.8333, 0.4934], ["Si", 0.1667, 1.0, 0.4934], ["Si", 0.3333, 0.3333, 0.4934], ["Si", 0.5, 0.6667, 0.4934], ["Si", 0.5, 0.1667, 0.4934], ["Si", 0.6667, 0.5, 0.4934], ["Si", 0.8333, 0.8333, 0.4934], ["Si", 0.6667, 1.0, 0.4934], ["Si", 0.8333, 0.3333, 0.4934], ["Si", 0.0, 0.6667, 0.4934], ["Si", 0.0, 0.1667, 0.4934], ["C", 0.1667, 0.6667, 0.4795], ["C", 0.3333, 0.0, 0.4795], ["C", 0.1667, 0.1667, 0.4795], ["C", 0.3333, 0.5, 0.4795], ["C", 0.5, 0.8333, 0.4795], ["C", 0.5, 0.3333, 0.4795], ["C", 0.6667, 0.6667, 0.4795], ["C", 0.8333, 0.0, 0.4795], ["C", 0.6667, 0.1667, 0.4795], ["C", 0.8333, 0.5, 0.4795], ["C", 0.0, 0.8333, 0.4795], ["C", 0.0, 0.3333, 0.4795], ["Si", 0.1667, 0.6667, 0.4378], ["Si", 0.3333, 0.0, 0.4378], ["Si", 0.1667, 0.1667, 0.4378], ["Si", 0.3333, 0.5, 0.4378], ["Si", 0.5, 0.8333, 0.4378], ["Si", 0.5, 0.3333, 0.4378], ["Si", 0.6667, 0.6667, 0.4378], ["Si", 0.8333, 0.0, 0.4378], ["Si", 0.6667, 0.1667, 0.4378], ["Si", 0.8333, 0.5, 0.4378], ["Si", 0.0, 0.8333, 0.4378], ["Si", 0.0, 0.3333, 0.4378], ["C", 1.0, 0.5, 0.4241], ["C", 0.1667, 0.8333, 0.4241], ["C", 0.0, 0.0, 0.4241], ["C", 0.1667, 0.3333, 0.4241], ["C", 0.3333, 0.6667, 0.4241], ["C", 0.3333, 0.1667, 0.4241], ["C", 0.5, 0.5, 0.4241], ["C", 0.6667, 0.8333, 0.4241], ["C", 0.5, 1.0, 0.4241], ["C", 0.6667, 0.3333, 0.4241], ["C", 0.8333, 0.6667, 0.4241], ["C", 0.8333, 0.1667, 0.4241], ["Si", 1.0, 0.5, 0.3823], ["Si", 0.1667, 0.8333, 0.3823], ["Si", 0.0, 0.0, 0.3823], ["Si", 0.1667, 0.3333, 0.3823], ["Si", 0.3333, 0.6667, 0.3823], ["Si", 0.3333, 0.1667, 0.3823], ["Si", 0.5, 0.5, 0.3823], ["Si", 0.6667, 0.8333, 0.3823], ["Si", 0.5, 1.0, 0.3823], ["Si", 0.6667, 0.3333, 0.3823], ["Si", 0.8333, 0.6667, 0.3823], ["Si", 0.8333, 0.1667, 0.3823], ["C", 0.1667, 0.6667, 0.3684], ["C", 0.3333, 0.0, 0.3684], ["C", 0.1667, 0.1667, 0.3684], ["C", 0.3333, 0.5, 0.3684], ["C", 0.5, 0.8333, 0.3684], ["C", 0.5, 0.3333, 0.3684], ["C", 0.6667, 0.6667, 0.3684], ["C", 0.8333, 0.0, 0.3684], ["C", 0.6667, 0.1667, 0.3684], ["C", 0.8333, 0.5, 0.3684], ["C", 0.0, 0.8333, 0.3684], ["C", 0.0, 0.3333, 0.3684], ["H", 0.1667, 0.6667, 0.3448], ["H", 0.3333, 0.0, 0.3448], ["H", 0.1667, 0.1667, 0.3448], ["H", 0.3333, 0.5, 0.3448], ["H", 0.5, 0.8333, 0.3448], ["H", 0.5, 0.3333, 0.3448], ["H", 0.6667, 0.6667, 0.3448], ["H", 0.8333, 0.0, 0.3448], ["H", 0.6667, 0.1667, 0.3448], ["H", 0.8333, 0.5, 0.3448], ["H", 0.0, 0.8333, 0.3448], ["H", 0.0, 0.3333, 0.3448], ["Si", 0.0008, 0.4943, 0.0007], ["Si", 0.1641, 0.8256, 0.9984], ["Si", 0.0022, 0.0023, 0.9999], ["Si", 0.1712, 0.3326, 0.9993], ["Si", 0.3295, 0.6685, 0.0018], ["Si", 0.3322, 0.1612, 0.9984], ["Si", 0.4998, 0.5017, 0.0003], ["Si", 0.6614, 0.83, 0.0005], ["Si", 0.499, 0.9986, 0.9985], ["Si", 0.669, 0.3374, 0.9963], ["Si", 0.8309, 0.6754, 0.0002], ["Si", 0.8329, 0.164, 0.9996], ["C", 0.1627, 0.6628, 0.0147], ["C", 0.3311, 0.9943, 0.013], ["C", 0.1683, 0.1667, 0.0137], ["C", 0.333, 0.5018, 0.0137], ["C", 0.4978, 0.8332, 0.0142], ["C", 0.5006, 0.333, 0.0124], ["C", 0.6638, 0.6667, 0.0149], ["C", 0.8317, 0.9973, 0.0133], ["C", 0.6671, 0.1685, 0.0122], ["C", 0.8351, 0.5039, 0.012], ["C", 0.0028, 0.8357, 0.0133], ["C", 0.0007, 0.3289, 0.0137], ["Si", 0.1658, 0.6664, 0.056], ["Si", 0.3328, 0.9989, 0.0548], ["Si", 0.1671, 0.1666, 0.0553], ["Si", 0.3332, 0.5001, 0.0556], ["Si", 0.4996, 0.8337, 0.0557], ["Si", 0.5005, 0.3329, 0.0546], ["Si", 0.6661, 0.6665, 0.0559], ["Si", 0.8331, 0.9997, 0.0553], ["Si", 0.6664, 0.1674, 0.0546], ["Si", 0.8332, 0.5004, 0.0547], ["Si", 0.0012, 0.8341, 0.0552], ["Si", 0.0, 0.3322, 0.0554], ["C", 0.1667, 0.5, 0.0693], ["C", 0.3333, 0.8333, 0.0693], ["C", 0.1667, 1.0, 0.0693], ["C", 0.3333, 0.3333, 0.0693], ["C", 0.5, 0.6667, 0.0693], ["C", 0.5, 0.1667, 0.0693], ["C", 0.6667, 0.5, 0.0693], ["C", 0.8333, 0.8333, 0.0693], ["C", 0.6667, 1.0, 0.0693], ["C", 0.8333, 0.3333, 0.0693], ["C", 0.0, 0.6667, 0.0693], ["C", 0.0, 0.1667, 0.0693], ["Si", 0.1667, 0.5, 0.1111], ["Si", 0.3333, 0.8333, 0.1111], ["Si", 0.1667, 1.0, 0.1111], ["Si", 0.3333, 0.3333, 0.1111], ["Si", 0.5, 0.6667, 0.1111], ["Si", 0.5, 0.1667, 0.1111], ["Si", 0.6667, 0.5, 0.1111], ["Si", 0.8333, 0.8333, 0.1111], ["Si", 0.6667, 1.0, 0.1111], ["Si", 0.8333, 0.3333, 0.1111], ["Si", 0.0, 0.6667, 0.1111], ["Si", 0.0, 0.1667, 0.1111], ["C", 0.1667, 0.6667, 0.125], ["C", 0.3333, 0.0, 0.125], ["C", 0.1667, 0.1667, 0.125], ["C", 0.3333, 0.5, 0.125], ["C", 0.5, 0.8333, 0.125], ["C", 0.5, 0.3333, 0.125], ["C", 0.6667, 0.6667, 0.125], ["C", 0.8333, 0.0, 0.125], ["C", 0.6667, 0.1667, 0.125], ["C", 0.8333, 0.5, 0.125], ["C", 0.0, 0.8333, 0.125], ["C", 0.0, 0.3333, 0.125], ["Si", 0.1667, 0.6667, 0.1666], ["Si", 0.3333, 0.0, 0.1666], ["Si", 0.1667, 0.1667, 0.1666], ["Si", 0.3333, 0.5, 0.1666], ["Si", 0.5, 0.8333, 0.1666], ["Si", 0.5, 0.3333, 0.1666], ["Si", 0.6667, 0.6667, 0.1666], ["Si", 0.8333, 0.0, 0.1666], ["Si", 0.6667, 0.1667, 0.1666], ["Si", 0.8333, 0.5, 0.1666], ["Si", 0.0, 0.8333, 0.1666], ["Si", 0.0, 0.3333, 0.1666], ["C", 1.0, 0.5, 0.1804], ["C", 0.1667, 0.8333, 0.1804], ["C", 0.0, 0.0, 0.1804], ["C", 0.1667, 0.3333, 0.1804], ["C", 0.3333, 0.6667, 0.1804], ["C", 0.3333, 0.1667, 0.1804], ["C", 0.5, 0.5, 0.1804], ["C", 0.6667, 0.8333, 0.1804], ["C", 0.5, 1.0, 0.1804], ["C", 0.6667, 0.3333, 0.1804], ["C", 0.8333, 0.6667, 0.1804], ["C", 0.8333, 0.1667, 0.1804], ["Si", 1.0, 0.5, 0.2221], ["Si", 0.1667, 0.8333, 0.2221], ["Si", 0.0, 0.0, 0.2221], ["Si", 0.1667, 0.3333, 0.2221], ["Si", 0.3333, 0.6667, 0.2221], ["Si", 0.3333, 0.1667, 0.2221], ["Si", 0.5, 0.5, 0.2221], ["Si", 0.6667, 0.8333, 0.2221], ["Si", 0.5, 1.0, 0.2221], ["Si", 0.6667, 0.3333, 0.2221], ["Si", 0.8333, 0.6667, 0.2221], ["Si", 0.8333, 0.1667, 0.2221], ["C", 0.1667, 0.6667, 0.236], ["C", 0.3333, 0.0, 0.236], ["C", 0.1667, 0.1667, 0.236], ["C", 0.3333, 0.5, 0.236], ["C", 0.5, 0.8333, 0.236], ["C", 0.5, 0.3333, 0.236], ["C", 0.6667, 0.6667, 0.236], ["C", 0.8333, 0.0, 0.236], ["C", 0.6667, 0.1667, 0.236], ["C", 0.8333, 0.5, 0.236], ["C", 0.0, 0.8333, 0.236], ["C", 0.0, 0.3333, 0.236], ["H", 0.1667, 0.6667, 0.2596], ["H", 0.3333, 0.0, 0.2596], ["H", 0.1667, 0.1667, 0.2596], ["H", 0.3333, 0.5, 0.2596], ["H", 0.5, 0.8333, 0.2596], ["H", 0.5, 0.3333, 0.2596], ["H", 0.6667, 0.6667, 0.2596], ["H", 0.8333, 0.0, 0.2596], ["H", 0.6667, 0.1667, 0.2596], ["H", 0.8333, 0.5, 0.2596], ["H", 0.0, 0.8333, 0.2596], ["H", 0.0, 0.3333, 0.2596], ["N", 0.7213, 0.6097, 0.8354], ["Y", 0.2943, 0.2934, 0.6664], ["O", 0.8517, 0.519, 0.771], ["N", 0.1549, 0.7927, 0.9596], ["O", 0.1621, 0.3418, 0.6378], ["O", 0.5576, 0.2365, 0.7068], ["O", 0.8607, 0.9768, 0.8438], ["Y", 0.3562, 0.7951, 0.7367], ["N", 0.5182, 0.0258, 0.6442], ["N", 0.4503, 0.3092, 0.8443], ["O", 0.3345, 0.4623, 0.7798], ["O", 0.5407, 0.8069, 0.8404], ["O", 0.2961, 0.1271, 0.7029], ["O", 0.8448, 0.1558, 0.9059], ["Y", 0.498, 0.8205, 0.6636], ["Y", 0.6518, 0.9449, 0.8019], ["Y", 0.4732, 0.3322, 0.9361], ["Y", 0.4778, 0.6634, 0.9335], ["Y", 0.6772, 0.4391, 0.8704], ["O", 0.9168, 0.4354, 0.6965], ["O", 0.1817, 0.3379, 0.9632], ["O", 0.6468, 0.6, 0.767], ["Y", 0.4587, 0.1206, 0.8568], ["O", 0.0255, 0.0137, 0.6411], ["O", 0.3565, 0.0156, 0.7636], ["B", 0.4721, 0.1119, 0.7809], ["O", 0.8383, 0.1593, 0.9627], ["Y", 0.5004, 0.4678, 0.8081], ["O", 0.7085, 0.2628, 0.8493], ["O", 0.4979, 0.5136, 0.9642], ["O", 0.1514, 0.818, 0.6419], ["O", 0.6259, 0.8287, 0.9052], ["O", 0.5852, 0.7434, 0.698], ["O", 0.9184, 0.9313, 0.715], ["Y", 0.6355, 0.6046, 0.6724], ["Y", 0.3173, 0.9817, 0.6701], ["O", 0.1123, 0.405, 0.8879], ["O", 0.2271, 0.5651, 0.7158], ["Y", 0.0257, 0.5418, 0.7405], ["N", 0.6815, 0.3516, 0.9577], ["B", 0.4034, 0.6932, 0.8399], ["O", 0.1968, 0.6877, 0.7757], ["O", 0.221, 0.1578, 0.8978], ["O", 0.7812, 0.6063, 0.7054], ["Y", 0.1245, 0.9711, 0.7385], ["Y", 0.7018, 0.2389, 0.6699], ["O", 0.8953, 0.5377, 0.8947], ["Y", 0.2318, 0.3696, 0.7382], ["Y", 0.7043, 0.796, 0.7386], ["O", 0.5664, 0.2575, 0.7764], ["Y", 0.0294, 0.3316, 0.9341], ["O", 0.1211, 0.7775, 0.7139], ["O", 0.4707, 0.4799, 0.6397], ["O", 0.4315, 0.9114, 0.6979], ["O", 0.2832, 0.7098, 0.8372], ["Y", 0.7141, 0.7807, 0.8666], ["N", 0.4465, 0.3909, 0.7081], ["O", 0.6892, 0.833, 0.642], ["B", 0.4355, 0.2511, 0.7073], ["O", 0.0061, 0.481, 0.964], ["Y", 0.3048, 0.3614, 0.8715], ["O", 0.2235, 0.9364, 0.8509], ["O", 0.001, 0.0042, 0.9633], ["Y", 0.0063, 0.1043, 0.7958], ["Y", 0.6586, 0.441, 0.7383], ["O", 0.8412, 0.1713, 0.6438], ["O", 0.5448, 0.2225, 0.9009], ["O", 0.8128, 0.8976, 0.782], ["Y", 0.8877, 0.5698, 0.9421], ["O", 0.6665, 0.3604, 0.64], ["Y", 0.921, 0.0498, 0.6754], ["O", 0.5032, 0.5038, 0.9001], ["O", 0.2302, 0.6906, 0.9179], ["O", 0.0993, 0.2593, 0.6929], ["O", 0.8261, 0.6683, 0.6414], ["O", 0.9932, 0.5099, 0.6403], ["Y", 0.7943, 0.3398, 0.8042], ["O", 0.3159, 0.6796, 0.9647], ["Y", 0.6507, 0.1522, 0.9337], ["Y", 0.1165, 0.4602, 0.6725], ["O", 0.9951, 0.4511, 0.834], ["O", 0.0427, 0.379, 0.7662], ["O", 0.5547, 0.8582, 0.7598], ["O", 0.1406, 0.1593, 0.7579], ["O", 0.8329, 0.1623, 0.8059], ["Y", 0.9089, 0.2244, 0.8584], ["O", 0.3107, 0.6461, 0.6416], ["O", 0.0681, 0.8992, 0.7897], ["O", 0.3348, 0.1566, 0.6392], ["O", 0.8246, 0.6972, 0.9647], ["N", 0.325, 0.1482, 0.9615], ["Y", 0.9678, 0.658, 0.6751], ["O", 0.3776, 0.5527, 0.8386], ["O", 0.5046, 0.9923, 0.9627], ["O", 0.1125, 0.2228, 0.8388], ["B", 0.2318, 0.7258, 0.9474], ["Y", 0.1037, 0.5966, 0.8748], ["Y", 0.1586, 0.9902, 0.9353], ["O", 0.9284, 0.8834, 0.8992], ["Y", 0.0756, 0.0129, 0.8636], ["O", 0.4893, 0.0455, 0.8069], ["Y", 0.8188, 0.9553, 0.9325], ["Y", 0.2434, 0.8689, 0.8056], ["O", 0.6483, 0.8221, 0.9644], ["Y", 0.8454, 0.7091, 0.7949], ["Y", 0.1816, 0.5038, 0.8028]]}, "structure_after_r2scan": {"lattice_angstrom": [[9.228, 5.328, 0.0], [-9.228, 5.328, 0.0], [0.0, 0.0, 45.339]], "sites_fractional": [["Si", 0.9955, 0.5011, 0.6048], ["Si", 0.1621, 0.8291, 0.6046], ["Si", 0.0017, 0.9986, 0.6054], ["Si", 0.1618, 0.3314, 0.6033], ["Si", 0.3253, 0.6602, 0.6047], ["Si", 0.3308, 0.1629, 0.6033], ["Si", 0.4947, 0.4973, 0.6036], ["Si", 0.6683, 0.8305, 0.6049], ["Si", 0.4985, 0.0032, 0.6049], ["Si", 0.664, 0.3353, 0.6049], ["Si", 0.8288, 0.6645, 0.6049], ["Si", 0.8312, 0.1655, 0.6065], ["C", 0.1635, 0.6648, 0.5905], ["C", 0.3291, 0.9963, 0.5904], ["C", 0.1648, 0.1655, 0.5904], ["C", 0.3293, 0.4979, 0.5901], ["C", 0.4979, 0.8308, 0.5925], ["C", 0.4968, 0.3317, 0.5905], ["C", 0.6633, 0.6638, 0.5906], ["C", 0.8334, 0.9999, 0.5921], ["C", 0.6673, 0.1682, 0.5913], ["C", 0.8304, 0.5002, 0.5907], ["C", 0.9969, 0.831, 0.5911], ["C", 0.9951, 0.3323, 0.5914], ["Si", 0.1661, 0.6664, 0.5489], ["Si", 0.3324, 0.999, 0.5489], ["Si", 0.1662, 0.1662, 0.5489], ["Si", 0.3326, 0.4997, 0.5487], ["Si", 0.4994, 0.8326, 0.5497], ["Si", 0.4996, 0.333, 0.5489], ["Si", 0.6661, 0.666, 0.5489], ["Si", 0.8335, 0.0003, 0.5496], ["Si", 0.6674, 0.1672, 0.5494], ["Si", 0.8329, 0.5, 0.5491], ["Si", 0.9994, 0.8329, 0.5492], ["Si", 0.9983, 0.3329, 0.5493], ["C", 0.1667, 0.5, 0.5351], ["C", 0.3333, 0.8333, 0.5351], ["C", 0.1667, 1.0, 0.5351], ["C", 0.3333, 0.3333, 0.5351], ["C", 0.5, 0.6667, 0.5351], ["C", 0.5, 0.1667, 0.5351], ["C", 0.6667, 0.5, 0.5351], ["C", 0.8333, 0.8333, 0.5351], ["C", 0.6667, 1.0, 0.5351], ["C", 0.8333, 0.3333, 0.5351], ["C", 0.0, 0.6667, 0.5351], ["C", 0.0, 0.1667, 0.5351], ["Si", 0.1667, 0.5, 0.4934], ["Si", 0.3333, 0.8333, 0.4934], ["Si", 0.1667, 1.0, 0.4934], ["Si", 0.3333, 0.3333, 0.4934], ["Si", 0.5, 0.6667, 0.4934], ["Si", 0.5, 0.1667, 0.4934], ["Si", 0.6667, 0.5, 0.4934], ["Si", 0.8333, 0.8333, 0.4934], ["Si", 0.6667, 1.0, 0.4934], ["Si", 0.8333, 0.3333, 0.4934], ["Si", 0.0, 0.6667, 0.4934], ["Si", 0.0, 0.1667, 0.4934], ["C", 0.1667, 0.6667, 0.4795], ["C", 0.3333, 0.0, 0.4795], ["C", 0.1667, 0.1667, 0.4795], ["C", 0.3333, 0.5, 0.4795], ["C", 0.5, 0.8333, 0.4795], ["C", 0.5, 0.3333, 0.4795], ["C", 0.6667, 0.6667, 0.4795], ["C", 0.8333, 0.0, 0.4795], ["C", 0.6667, 0.1667, 0.4795], ["C", 0.8333, 0.5, 0.4795], ["C", 0.0, 0.8333, 0.4795], ["C", 0.0, 0.3333, 0.4795], ["Si", 0.1667, 0.6667, 0.4378], ["Si", 0.3333, 0.0, 0.4378], ["Si", 0.1667, 0.1667, 0.4378], ["Si", 0.3333, 0.5, 0.4378], ["Si", 0.5, 0.8333, 0.4378], ["Si", 0.5, 0.3333, 0.4378], ["Si", 0.6667, 0.6667, 0.4378], ["Si", 0.8333, 0.0, 0.4378], ["Si", 0.6667, 0.1667, 0.4378], ["Si", 0.8333, 0.5, 0.4378], ["Si", 0.0, 0.8333, 0.4378], ["Si", 0.0, 0.3333, 0.4378], ["C", 1.0, 0.5, 0.4241], ["C", 0.1667, 0.8333, 0.4241], ["C", 0.0, 0.0, 0.4241], ["C", 0.1667, 0.3333, 0.4241], ["C", 0.3333, 0.6667, 0.4241], ["C", 0.3333, 0.1667, 0.4241], ["C", 0.5, 0.5, 0.4241], ["C", 0.6667, 0.8333, 0.4241], ["C", 0.5, 1.0, 0.4241], ["C", 0.6667, 0.3333, 0.4241], ["C", 0.8333, 0.6667, 0.4241], ["C", 0.8333, 0.1667, 0.4241], ["Si", 1.0, 0.5, 0.3823], ["Si", 0.1667, 0.8333, 0.3823], ["Si", 0.0, 0.0, 0.3823], ["Si", 0.1667, 0.3333, 0.3823], ["Si", 0.3333, 0.6667, 0.3823], ["Si", 0.3333, 0.1667, 0.3823], ["Si", 0.5, 0.5, 0.3823], ["Si", 0.6667, 0.8333, 0.3823], ["Si", 0.5, 1.0, 0.3823], ["Si", 0.6667, 0.3333, 0.3823], ["Si", 0.8333, 0.6667, 0.3823], ["Si", 0.8333, 0.1667, 0.3823], ["C", 0.1667, 0.6667, 0.3684], ["C", 0.3333, 0.0, 0.3684], ["C", 0.1667, 0.1667, 0.3684], ["C", 0.3333, 0.5, 0.3684], ["C", 0.5, 0.8333, 0.3684], ["C", 0.5, 0.3333, 0.3684], ["C", 0.6667, 0.6667, 0.3684], ["C", 0.8333, 0.0, 0.3684], ["C", 0.6667, 0.1667, 0.3684], ["C", 0.8333, 0.5, 0.3684], ["C", 0.0, 0.8333, 0.3684], ["C", 0.0, 0.3333, 0.3684], ["H", 0.1667, 0.6667, 0.3448], ["H", 0.3333, 0.0, 0.3448], ["H", 0.1667, 0.1667, 0.3448], ["H", 0.3333, 0.5, 0.3448], ["H", 0.5, 0.8333, 0.3448], ["H", 0.5, 0.3333, 0.3448], ["H", 0.6667, 0.6667, 0.3448], ["H", 0.8333, 0.0, 0.3448], ["H", 0.6667, 0.1667, 0.3448], ["H", 0.8333, 0.5, 0.3448], ["H", 0.0, 0.8333, 0.3448], ["H", 0.0, 0.3333, 0.3448], ["Si", 0.0041, 0.4964, 0.001], ["Si", 0.1677, 0.828, 0.9989], ["Si", 0.0055, 0.0031, 0.0004], ["Si", 0.173, 0.3334, 0.9997], ["Si", 0.3324, 0.6697, 0.0017], ["Si", 0.3359, 0.1642, 0.9985], ["Si", 0.5015, 0.5028, 0.0002], ["Si", 0.6651, 0.8322, 0.0007], ["Si", 0.5022, 0.0007, 0.9984], ["Si", 0.6725, 0.3398, 0.9964], ["Si", 0.8331, 0.6765, 0.0003], ["Si", 0.8366, 0.1661, 0.9997], ["C", 0.166, 0.6644, 0.0148], ["C", 0.3345, 0.9969, 0.013], ["C", 0.1709, 0.1679, 0.0139], ["C", 0.3351, 0.503, 0.0137], ["C", 0.5007, 0.8348, 0.014], ["C", 0.5035, 0.3352, 0.0125], ["C", 0.6658, 0.6678, 0.0147], ["C", 0.8349, 0.9992, 0.0133], ["C", 0.6701, 0.17, 0.0121], ["C", 0.838, 0.5055, 0.0121], ["C", 0.0047, 0.8363, 0.0135], ["C", 0.003, 0.3307, 0.0139], ["Si", 0.1664, 0.6665, 0.056], ["Si", 0.3334, 0.9992, 0.0548], ["Si", 0.1675, 0.1668, 0.0553], ["Si", 0.3335, 0.5004, 0.0555], ["Si", 0.5, 0.8338, 0.0556], ["Si", 0.5009, 0.3334, 0.0546], ["Si", 0.6663, 0.6666, 0.0558], ["Si", 0.8335, 0.9998, 0.0554], ["Si", 0.6669, 0.1675, 0.0546], ["Si", 0.8337, 0.5008, 0.0548], ["Si", 0.0016, 0.8341, 0.0553], ["Si", 0.0004, 0.3324, 0.0555], ["C", 0.1667, 0.5, 0.0693], ["C", 0.3333, 0.8333, 0.0693], ["C", 0.1667, 1.0, 0.0693], ["C", 0.3333, 0.3333, 0.0693], ["C", 0.5, 0.6667, 0.0693], ["C", 0.5, 0.1667, 0.0693], ["C", 0.6667, 0.5, 0.0693], ["C", 0.8333, 0.8333, 0.0693], ["C", 0.6667, 1.0, 0.0693], ["C", 0.8333, 0.3333, 0.0693], ["C", 0.0, 0.6667, 0.0693], ["C", 0.0, 0.1667, 0.0693], ["Si", 0.1667, 0.5, 0.1111], ["Si", 0.3333, 0.8333, 0.1111], ["Si", 0.1667, 1.0, 0.1111], ["Si", 0.3333, 0.3333, 0.1111], ["Si", 0.5, 0.6667, 0.1111], ["Si", 0.5, 0.1667, 0.1111], ["Si", 0.6667, 0.5, 0.1111], ["Si", 0.8333, 0.8333, 0.1111], ["Si", 0.6667, 1.0, 0.1111], ["Si", 0.8333, 0.3333, 0.1111], ["Si", 0.0, 0.6667, 0.1111], ["Si", 0.0, 0.1667, 0.1111], ["C", 0.1667, 0.6667, 0.125], ["C", 0.3333, 0.0, 0.125], ["C", 0.1667, 0.1667, 0.125], ["C", 0.3333, 0.5, 0.125], ["C", 0.5, 0.8333, 0.125], ["C", 0.5, 0.3333, 0.125], ["C", 0.6667, 0.6667, 0.125], ["C", 0.8333, 0.0, 0.125], ["C", 0.6667, 0.1667, 0.125], ["C", 0.8333, 0.5, 0.125], ["C", 0.0, 0.8333, 0.125], ["C", 0.0, 0.3333, 0.125], ["Si", 0.1667, 0.6667, 0.1666], ["Si", 0.3333, 0.0, 0.1666], ["Si", 0.1667, 0.1667, 0.1666], ["Si", 0.3333, 0.5, 0.1666], ["Si", 0.5, 0.8333, 0.1666], ["Si", 0.5, 0.3333, 0.1666], ["Si", 0.6667, 0.6667, 0.1666], ["Si", 0.8333, 0.0, 0.1666], ["Si", 0.6667, 0.1667, 0.1666], ["Si", 0.8333, 0.5, 0.1666], ["Si", 0.0, 0.8333, 0.1666], ["Si", 0.0, 0.3333, 0.1666], ["C", 1.0, 0.5, 0.1804], ["C", 0.1667, 0.8333, 0.1804], ["C", 0.0, 0.0, 0.1804], ["C", 0.1667, 0.3333, 0.1804], ["C", 0.3333, 0.6667, 0.1804], ["C", 0.3333, 0.1667, 0.1804], ["C", 0.5, 0.5, 0.1804], ["C", 0.6667, 0.8333, 0.1804], ["C", 0.5, 1.0, 0.1804], ["C", 0.6667, 0.3333, 0.1804], ["C", 0.8333, 0.6667, 0.1804], ["C", 0.8333, 0.1667, 0.1804], ["Si", 1.0, 0.5, 0.2221], ["Si", 0.1667, 0.8333, 0.2221], ["Si", 0.0, 0.0, 0.2221], ["Si", 0.1667, 0.3333, 0.2221], ["Si", 0.3333, 0.6667, 0.2221], ["Si", 0.3333, 0.1667, 0.2221], ["Si", 0.5, 0.5, 0.2221], ["Si", 0.6667, 0.8333, 0.2221], ["Si", 0.5, 1.0, 0.2221], ["Si", 0.6667, 0.3333, 0.2221], ["Si", 0.8333, 0.6667, 0.2221], ["Si", 0.8333, 0.1667, 0.2221], ["C", 0.1667, 0.6667, 0.236], ["C", 0.3333, 0.0, 0.236], ["C", 0.1667, 0.1667, 0.236], ["C", 0.3333, 0.5, 0.236], ["C", 0.5, 0.8333, 0.236], ["C", 0.5, 0.3333, 0.236], ["C", 0.6667, 0.6667, 0.236], ["C", 0.8333, 0.0, 0.236], ["C", 0.6667, 0.1667, 0.236], ["C", 0.8333, 0.5, 0.236], ["C", 0.0, 0.8333, 0.236], ["C", 0.0, 0.3333, 0.236], ["H", 0.1667, 0.6667, 0.2596], ["H", 0.3333, 0.0, 0.2596], ["H", 0.1667, 0.1667, 0.2596], ["H", 0.3333, 0.5, 0.2596], ["H", 0.5, 0.8333, 0.2596], ["H", 0.5, 0.3333, 0.2596], ["H", 0.6667, 0.6667, 0.2596], ["H", 0.8333, 0.0, 0.2596], ["H", 0.6667, 0.1667, 0.2596], ["H", 0.8333, 0.5, 0.2596], ["H", 0.0, 0.8333, 0.2596], ["H", 0.0, 0.3333, 0.2596], ["N", 0.7583, 0.633, 0.8357], ["Y", 0.3195, 0.3152, 0.6666], ["O", 0.9007, 0.5588, 0.7704], ["N", 0.1616, 0.7974, 0.9601], ["O", 0.1569, 0.3308, 0.6395], ["O", 0.5952, 0.277, 0.7084], ["O", 0.8903, 0.9965, 0.8437], ["Y", 0.4263, 0.8318, 0.7339], ["N", 0.5, 0.0134, 0.6421], ["N", 0.4844, 0.3338, 0.8438], ["O", 0.3745, 0.4935, 0.7797], ["O", 0.5769, 0.8339, 0.8402], ["O", 0.3341, 0.1594, 0.7022], ["O", 0.8646, 0.1683, 0.9051], ["Y", 0.4968, 0.8244, 0.6633], ["Y", 0.6977, 0.9744, 0.8025], ["Y", 0.4813, 0.3356, 0.9351], ["Y", 0.4923, 0.6722, 0.9337], ["Y", 0.7094, 0.4562, 0.8699], ["O", 0.9568, 0.4889, 0.7005], ["O", 0.1821, 0.3369, 0.9637], ["O", 0.6871, 0.627, 0.7672], ["Y", 0.4929, 0.1444, 0.8547], ["O", 0.0144, 0.0024, 0.6416], ["O", 0.4023, 0.0568, 0.7627], ["B", 0.5201, 0.1466, 0.7799], ["O", 0.8459, 0.1641, 0.9626], ["Y", 0.5388, 0.4927, 0.8077], ["O", 0.7482, 0.2911, 0.8472], ["O", 0.4991, 0.5133, 0.9639], ["O", 0.1544, 0.8205, 0.6412], ["O", 0.6449, 0.8369, 0.9051], ["O", 0.5944, 0.7736, 0.7016], ["O", 0.9582, 0.9737, 0.7147], ["Y", 0.6449, 0.6295, 0.6734], ["Y", 0.311, 0.9837, 0.6709], ["O", 0.1391, 0.4218, 0.8881], ["O", 0.2701, 0.6043, 0.7129], ["Y", 0.0812, 0.5962, 0.74], ["N", 0.6879, 0.3555, 0.9579], ["B", 0.4387, 0.7212, 0.84], ["O", 0.2631, 0.7309, 0.7731], ["O", 0.2502, 0.178, 0.8984], ["O", 0.8041, 0.6573, 0.7065], ["Y", 0.1667, 0.009, 0.7377], ["Y", 0.6673, 0.1963, 0.6698], ["O", 0.9238, 0.5476, 0.895], ["Y", 0.2695, 0.4053, 0.7376], ["Y", 0.7515, 0.8243, 0.7375], ["O", 0.6181, 0.2921, 0.7765], ["Y", 0.0411, 0.3424, 0.9338], ["O", 0.1584, 0.8221, 0.7088], ["O", 0.4838, 0.4936, 0.6401], ["O", 0.4867, 0.9734, 0.697], ["O", 0.3199, 0.7401, 0.8372], ["Y", 0.7443, 0.8006, 0.8671], ["N", 0.4773, 0.4246, 0.7077], ["O", 0.6742, 0.8216, 0.6414], ["B", 0.471, 0.2871, 0.7075], ["O", 0.0111, 0.4849, 0.9642], ["Y", 0.3345, 0.3818, 0.8709], ["O", 0.2558, 0.9704, 0.8475], ["O", 0.0094, 0.0049, 0.9638], ["Y", 0.0488, 0.1291, 0.796], ["Y", 0.708, 0.4751, 0.7373], ["O", 0.8334, 0.1645, 0.6444], ["O", 0.571, 0.2374, 0.8993], ["O", 0.8564, 0.9244, 0.7819], ["Y", 0.8991, 0.578, 0.9422], ["O", 0.6621, 0.3427, 0.6408], ["Y", 0.9553, 0.0898, 0.6754], ["O", 0.5229, 0.5166, 0.9009], ["O", 0.2521, 0.7149, 0.9176], ["O", 0.132, 0.2925, 0.6951], ["O", 0.8204, 0.6629, 0.6412], ["O", 0.9957, 0.5124, 0.6409], ["Y", 0.8484, 0.3734, 0.802], ["O", 0.3215, 0.6823, 0.9643], ["Y", 0.6619, 0.1598, 0.9342], ["Y", 0.1309, 0.48, 0.6726], ["O", 0.0385, 0.4793, 0.8332], ["O", 0.083, 0.4237, 0.7659], ["O", 0.6128, 0.9017, 0.7594], ["O", 0.183, 0.196, 0.7582], ["O", 0.8798, 0.1906, 0.8053], ["Y", 0.9404, 0.2474, 0.8582], ["O", 0.3121, 0.6464, 0.6416], ["O", 0.1076, 0.9196, 0.7854], ["O", 0.3275, 0.1561, 0.6398], ["O", 0.8284, 0.6978, 0.9647], ["N", 0.3333, 0.1546, 0.9615], ["Y", 0.9758, 0.6742, 0.674], ["O", 0.4116, 0.5798, 0.839], ["O", 0.5108, 0.9979, 0.9624], ["O", 0.1443, 0.2397, 0.8397], ["B", 0.2442, 0.7372, 0.9476], ["Y", 0.1346, 0.615, 0.875], ["Y", 0.1688, 0.996, 0.9356], ["O", 0.9522, 0.9019, 0.8998], ["Y", 0.1044, 0.0342, 0.8645], ["O", 0.5321, 0.0745, 0.8057], ["Y", 0.8316, 0.9665, 0.9334], ["Y", 0.2884, 0.9037, 0.8029], ["O", 0.6569, 0.8286, 0.9644], ["Y", 0.8831, 0.7368, 0.795], ["Y", 0.2272, 0.5426, 0.8019]]}, "definitions": "The barrier for holes is the channel's valence edge less the insulator's, and that for electrons is the insulator's conduction edge less the channel's. By our own rule, the glass's valence edge passes over one filled level for every 20 anions, which in oxides usually puts it 0.2 to 0.7 eV under the highest, and with nitrogen can put it further. Its conduction edge passes over up to as many empty levels that are spread over fewer than ten atoms.", "run_times": ["r²SCAN and HSE06 on the channel's crystal (8 atoms): 8 s on 16 vCPUs (Intel Xeon).", "melt, quench and vibrations of the glass with PET-MAD, 6 runs (102 atoms): 840 to 2,769 s each on 4 vCPUs (AMD EPYC, Intel Xeon).", "r²SCAN relaxation of the glass in the DFT code, 6 runs (102 atoms): 147 to 374 s each on 16 vCPUs (AMD EPYC, Intel Xeon).", "levels of the glass in the DFT code, once with HSE06 and twice with dielectric-dependent PBE0, 6 runs (102 atoms): 163 to 333 s each on 16 vCPUs (AMD EPYC, Intel Xeon).", "melt and quench of the insulator on the channel with PET-MAD, 10 runs (274 atoms): 671 to 1,818 s each on 16 vCPUs (AMD EPYC, Intel Xeon).", "r²SCAN relaxation of the stack in the DFT code, 10 runs (370 atoms): 213 to 967 s each on 16 vCPUs (AMD EPYC, Intel Xeon)."]}